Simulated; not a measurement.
{"reaction": "Rh(iPr-amd)(CO)2 → Rh(iPr-amd)(CO) + CO", "what": "Loss of CO from dicarbonyl(N,N'-diisopropylacetamidinato)rhodium as a neutral molecule, in the gas", "ligands": {"iPr-amd": "N,N'-diisopropylacetamidinato", "CO": "carbonyl"}, "about": "Each species is calculated as one uncharged molecule in vacuum, in its lowest form found, whatever its form in a real solid, liquid or vapour. Molecules are chosen to fill series, and some have never been made.", "series": ["Loss of CO from Rh(CO)2Z as a neutral molecule, in the gas"], "method": {"program": "The DFT code, in Gaussian basis sets, with all electrons and scalar relativity (X2C).", "structures": "Shapes, conformers and spins were searched with the learned potential OrbMol-v2. The lowest few of each spin were then relaxed in PBE0-D3(BJ), which also gave the harmonic vibrations. That used x2c-TZVPPall on C and H, and the energies' basis on other atoms.", "energies": "Single points on those structures, each with a search for lower electronic states, in x2c-TZVPPall (quadruple zeta from K on) with added diffuse functions, and with no counterpoise correction. Open shells are unrestricted, and so is a singlet where that lowers it. Each species has the spin that is lowest in ωB97M-V, which is the main method. ωB97M(2) is a double hybrid. Its second-order term can fail badly for a partly filled d shell, above all in the first row.", "CCSD(T)": "On restricted Hartree–Fock orbitals, in x2c-TZVPPall, plus MP2's change on going to x2c-QZVPPall with added diffuse functions. Hf to Hg instead have cc-pwCVTZ-PP and cc-pwCVQZ-PP, with core potentials. The valence is correlated, with any shells just under it, and the rest is frozen. It isn't extrapolated to a complete basis.", "thermal_terms": "An ideal gas at 1 bar, of rigid rotors with PBE0-D3(BJ)'s unscaled harmonic vibrations. The entropy of modes under about 100 cm⁻¹ is damped by Grimme's formula. Only one conformer counts, so entropies and free energies of floppy molecules are rough. All the methods share these terms, and the spin–orbit shift.", "charges_and_bond_orders": "Intrinsic charges and spin populations come from the DFT code's own form of intrinsic atomic orbitals, and bond orders are Wiberg–Mayer indices in similar orbitals.", "spin_orbit_coupling": "Its shift is that of self-consistent two-component PBE0, in a triple-zeta basis with spin–orbit core potentials on heavy atoms. A light degenerate radical has its first-order lowering instead, and a free F, Cl or Br atom has its hydride's shift plus that lowering (an atom's from the DFT code's built-in PBE atom)."}, "check_against_measurements": "This reaction counts as unchecked, as the check had too few cases like it. On 25 measured binding enthalpies of neutral ligands (mostly CO on transition metals, and amines and ethers on group 13), ωB97M-V is off by a mean of 13 kJ/mol (12%), and misses the marks that were set beforehand.", "check_of_the_search": "Of 139 random reactions that were searched again, with 2.5 times the effort and other random starts, 0 of 263 species and 2 of 32 saddles came out over 4 kJ/mol lower. The largest fall in a barrier was 41 kJ/mol (13%). The reaction enthalpies moved by a mean of 0.1 kJ/mol (0.04%). That leaves out 1 whose repeat hadn't ended.", "products_less_reactants": {"enthalpy_at_298_K_kJ_per_mol": {"ωB97M-V": 200.5, "PBE0-D3(BJ)": 228.6, "r²SCAN-D4": 245.7, "ωB97M(2)": 224.7, "CCSD(T)": 216.6}, "agreement": "The 5 values agree on its sign. They span 45 kJ/mol, or 23% of ωB97M-V's.", "its_parts_kJ_per_mol": {"ωB97M-V electronic energy": 208.1, "spin–orbit shift": -0.5, "PBE0-D3(BJ) zero-point energy": -9.8, "heating to 298 K": 2.7}, "PBE0-D3(BJ)_entropy_at_298_K_J_per_mol_K": 162, "ωB97M-V_Gibbs_energy_at_1_bar_kJ_per_mol": {"298 K": 152, "500 K": 118, "700 K": 84}, "D3(BJ)_dispersion's_part_of_PBE0's_value_kJ_per_mol": 9.4}, "the_broken_bond_in_PBE0-D3(BJ)": {"ligand": "CO", "distances_Å": {"Rh–C": 1.845}, "bond_order": 1.01, "relaxed_force_constant_N_per_m": 331, "ligand's_intrinsic_charge_e": -0.06, "ligand's_Bader_charge_e": -0.13, "electronic_energy_to_part_the_unrelaxed_fragments_kJ_per_mol": 245, "their_relaxation_afterwards_kJ_per_mol": {"the rest": -7, "the ligand": -2}}, "ceilings_on_the_rate": {"method": "A rough ceiling, as no path was searched: the equilibrium constant, times the rate at which the two products would rejoin if every collision of hard spheres 5 Å across did so, and at most kT/h. A barrier to rejoining, a change of spin or the need to line up makes the real rate lower, perhaps by powers of ten. It's the forward rate alone, in the high-pressure limit, so a small molecule at a reactor's pressure can be far slower, and a surface far faster. The rates aren't checked against measurements, and an error of 10 kJ/mol changes one 8-fold at 300 °C. The methods share their entropies, whose error can be tenfold too, and isn't in the spread.", "200 °C": {"log10_of_the_rate_per_s": {"ωB97M-V": -3.6, "PBE0-D3(BJ)": -6.7, "r²SCAN-D4": -8.6, "ωB97M(2)": -6.3, "CCSD(T)": -5.4}, "spread_across_methods_in_powers_of_ten": 5.0, "in_ωB97M-V": {"set_by": "the products' parting", "ΔH_kJ_per_mol": 199, "log10_of_the_prefactor_of_exp(−ΔH/RT)_per_s": 18.4}}, "300 °C": {"log10_of_the_rate_per_s": {"ωB97M-V": 0.2, "PBE0-D3(BJ)": -2.3, "r²SCAN-D4": -3.9, "ωB97M(2)": -2.0, "CCSD(T)": -1.2}, "spread_across_methods_in_powers_of_ten": 4.1, "in_ωB97M-V": {"set_by": "the products' parting", "ΔH_kJ_per_mol": 199, "log10_of_the_prefactor_of_exp(−ΔH/RT)_per_s": 18.3}}, "400 °C": {"log10_of_the_rate_per_s": {"ωB97M-V": 3.0, "PBE0-D3(BJ)": 0.8, "r²SCAN-D4": -0.6, "ωB97M(2)": 1.1, "CCSD(T)": 1.7}, "spread_across_methods_in_powers_of_ten": 3.5, "in_ωB97M-V": {"set_by": "the products' parting", "ΔH_kJ_per_mol": 198, "log10_of_the_prefactor_of_exp(−ΔH/RT)_per_s": 18.3}}}, "species": [{"species": "Rh(iPr-amd)(CO)2", "name": "dicarbonyl(N,N'-diisopropylacetamidinato)rhodium", "formula": "C10H17N2O2Rh", "spin": "singlet", "spins_tried": ["singlet", "triplet"], "starts_relaxed": {"by the learned potential": 38, "by DFT, until clearly higher": 4}, "in_PBE0-D3(BJ)": {"bonds_to_the_centre": [{"ligand": "iPr-amd", "count": 1, "binds": "by 2 of its 2 possible donor atoms", "distances_Å": {"Rh–N": [2.068, 2.072]}, "sum_of_those_bonds'_orders": 0.78, "ligand's_intrinsic_charge_e": -0.33}, {"ligand": "CO", "count": 2, "distances_Å": {"Rh–C": 1.844}, "bond_order": 1.02, "relaxed_force_constant_N_per_m": 331, "ligand's_intrinsic_charge_e": -0.06}], "angles_degrees": {"C–Rh–C": [90], "C–Rh–N": [103, 104, 167], "N–Rh–N": [63]}, "centre's_charge_e": {"intrinsic": 0.45, "Bader": 0.65}, "dipole_moment_D": 3.99, "highest_filled_level_eV": -5.89, "orbital_gap_eV": 4.61, "zero_point_energy_kJ_per_mol": 687.0, "entropy_at_298_K_J_per_mol_K": 575, "strongest_harmonic_infrared_bands_[cm⁻¹,km/mol]": [[1552, 169], [1568, 259], [2090, 955], [2155, 689], [3130, 107]], "atoms_Å": "Rh 0.000 0.000 0.000; C -1.560 -0.510 3.406; C -0.092 -0.818 3.168; C 0.799 0.310 3.671; N 0.125 -1.077 1.766; C 1.068 -1.860 1.266; C 1.974 -2.749 2.055; N 1.112 -1.743 -0.054; C 2.157 -2.290 -0.885; C 3.314 -1.311 -1.045; C 1.582 -2.685 -2.233; H -1.851 0.403 2.881; H -1.756 -0.362 4.469; H -2.188 -1.323 3.042; H 0.147 -1.725 3.734; H 0.619 0.511 4.729; H 1.855 0.064 3.541; H 0.597 1.225 3.109; H 2.994 -2.359 2.037; H 1.658 -2.828 3.092; H 1.996 -3.748 1.621; H 2.543 -3.198 -0.405; H 4.105 -1.736 -1.666; H 2.964 -0.391 -1.520; H 3.742 -1.043 -0.077; H 1.185 -1.808 -2.749; H 2.350 -3.130 -2.868; H 0.768 -3.400 -2.111; C 0.151 0.651 -1.719; O 0.260 1.053 -2.781; C -1.026 1.466 0.452; O -1.646 2.379 0.738"}}, {"species": "Rh(iPr-amd)(CO)", "name": "carbonyl(N,N'-diisopropylacetamidinato)rhodium", "formula": "C9H17N2ORh", "spin": "singlet", "spins_tried": ["singlet", "triplet"], "starts_relaxed": {"by the learned potential": 98, "by DFT, until clearly higher": 4}, "in_PBE0-D3(BJ)": {"bonds_to_the_centre": [{"ligand": "iPr-amd", "count": 1, "binds": "by 2 of its 2 possible donor atoms", "distances_Å": {"Rh–N": [1.988, 2.083]}, "sum_of_those_bonds'_orders": 1.07, "ligand's_intrinsic_charge_e": -0.21}, {"ligand": "CO", "count": 1, "distances_Å": {"Rh–C": 1.819}, "bond_order": 1.19, "relaxed_force_constant_N_per_m": 352, "ligand's_intrinsic_charge_e": -0.13}], "angles_degrees": {"C–Rh–N": [102, 166], "N–Rh–N": [64]}, "centre's_charge_e": {"intrinsic": 0.34, "Bader": 0.53}, "dipole_moment_D": 3.89, "highest_filled_level_eV": -5.49, "orbital_gap_eV": 3.5, "zero_point_energy_kJ_per_mol": 663.9, "entropy_at_298_K_J_per_mol_K": 540, "strongest_harmonic_infrared_bands_[cm⁻¹,km/mol]": [[1360, 88], [1459, 84], [1548, 185], [1576, 282], [2071, 942]], "atoms_Å": "Rh 0.000 0.000 0.000; C -1.357 2.372 -2.317; C -0.184 2.796 -1.443; C -0.632 3.683 -0.295; N 0.553 1.661 -0.942; C 1.552 1.064 -1.585; C 2.262 1.667 -2.754; N 1.801 -0.112 -1.041; C 2.673 -1.110 -1.609; C 3.126 -2.052 -0.507; C 1.984 -1.873 -2.734; H -1.022 1.765 -3.160; H -2.063 1.777 -1.736; H -1.883 3.246 -2.708; H 0.509 3.377 -2.063; H 0.221 3.986 0.312; H -1.337 3.156 0.349; H -1.128 4.578 -0.675; H 1.620 1.654 -3.637; H 3.172 1.120 -2.985; H 2.523 2.705 -2.548; H 3.567 -0.622 -2.018; H 3.818 -2.802 -0.893; H 2.266 -2.573 -0.079; H 3.617 -1.499 0.294; H 2.635 -2.651 -3.139; H 1.701 -1.204 -3.548; H 1.073 -2.347 -2.360; C -1.570 0.512 0.761; O -2.569 0.847 1.218"}}, {"species": "CO", "name": "carbon monoxide", "formula": "CO", "smiles": "[C-]#[O+]", "spin": "singlet"}], "run_times": ["search over shapes, conformers and spins, with the learned potential OrbMol-v2, 3 runs (2 to 32 atoms): 11 to 612 s each on 4 vCPUs (AMD EPYC, Intel Xeon).", "PBE0-D3(BJ) relaxations and vibrations, in the DFT code, 2 runs (30 to 32 atoms): 885 to 1,221 s each on 16 vCPUs (AMD EPYC).", "single points in four functionals, with PBE0's charges and bond orders, in the DFT code, 2 runs (30 to 32 atoms): 245 to 663 s each on 16 vCPUs (AMD EPYC).", "PBE0-D3(BJ) relaxations and vibrations, in the DFT code (2 atoms): 6 s on 4 vCPUs (AMD EPYC).", "single points in four functionals, with PBE0's charges and bond orders, in the DFT code (2 atoms): 9 s on 4 vCPUs (AMD EPYC).", "PBE0 single points without and with spin–orbit coupling, in the DFT code (32 atoms): 27 s on 16 vCPUs (AMD EPYC).", "CCSD(T) in a triple-zeta basis, and MP2 in a quadruple-zeta one, in the DFT code (32 atoms): 84 s on one H200.", "PBE0 single points without and with spin–orbit coupling, in the DFT code (30 atoms): 96 s on 8 vCPUs (AMD EPYC).", "CCSD(T) in a triple-zeta basis, and MP2 in a quadruple-zeta one, in the DFT code (30 atoms): 114 s on one H100.", "PBE0 single points without and with spin–orbit coupling, in the DFT code (2 atoms): 3 s on 4 vCPUs (AMD EPYC).", "CCSD(T) in a triple-zeta basis, and MP2 in a quadruple-zeta one, in the DFT code (2 atoms): 3 s on 4 vCPUs (AMD EPYC).", "PBE0-D3(BJ) single points of the two unrelaxed fragments, in the DFT code (30 atoms): 84 s on 8 vCPUs (AMD EPYC)."]}